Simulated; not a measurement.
{"formula": "FeAsO4", "space_group": "P2_1/c", "property": "lattice thermal conductivity", "of": {"temperature_K": 600}, "method": {"name": "the phonons' Boltzmann equation with three-phonon, four-phonon and isotope scattering but none by spins, and wave-like tunnelling between branches, on forces from r²SCAN+U", "program": "The DFT code, phono3py 4.13 and FourPhonon 1.3, with our own scripts for the force constants", "known_error": "In our test of r²SCAN near 300 K on 7 crystals with such strongly damped phonons, it was typically a factor of 1.4 from the measured value, and mostly too low. None of those was a metal or a magnet, or held hydrogen."}, "notes": ["The conductivity is a mean over directions, for the perfect lattice as it is at 0 K, whether or not that survives to this temperature.", "The force constants were fitted to the forces in 70 randomly displaced supercells, with Born charges found by perturbation theory with PBEsol+U, on the crystal as relaxed in that, with a U of 3.5 eV on Fe.", "The forces are those of the antiferromagnetic state that was calculated, at 0 K. Heat that the spins carry is left out, and so is their scattering of phonons. That scattering would lower the lattice's part, above all where the spins are disordered. In our test at 300 K, MnF₂, MnO and MnTe, and NiO and Fe₂O₃ with a U, came out at 0.7 to 1.4 times their measured conductivities, but Cr₂O₃ at 3.4 times.", "The strongest bonds set the cubic forces' share, which says little of a loosely held atom.", "The carriers' medians are weighted by the heat that each mode carries, and that of the free path needn't be the product of the other two. These medians follow whichever modes still carry the heat, so more scattering can raise them.", "Branches are counted from the lowest at each wavevector.", "The phonons' mesh has 225 wavevectors, and a listed mode's share of the heat is that of all its equivalent wavevectors together. The modes nearest Γ also stand for the longer waves that the mesh misses, so their shares, and those of the lowest frequencies, depend on the mesh. The four-phonon rates are sampled at random, so the lifetime and share of a mode that is scattered mostly that way can be far off.", "Tunnelling between branches is in the conductivity, and is left out of the shares of the heat and of the medians.", "The grains' walls are taken to scatter every phonon. The values by axis within one grain have the bulk crystal's tunnelling.", "An element's sites are numbered in the order in which the structure lists them.", "The heat capacity and the diffusivity too are the vibrations' alone.", "Wavevectors q are in the reciprocal axes of the conventional cell.", "The remaining notes are on the crystal's structure and ground state.", "In our tests on oxides, the gap in r²SCAN with a U missed measured ones by 0.5 eV on average, and was about as often too wide as too narrow.", "r²SCAN+U can choose the wrong magnetic order, or give one to a crystal that really has none."], "caution": "Some of these results are doubtful; see the notes after them.", "values": {"conductivity_W_per_m_K": 2.3, "conductivity_by_axis_W_per_m_K": {"a": 2.4, "b": 2.0, "c": 2.8}, "principal_conductivities_W_per_m_K": [2.0, 2.0, 2.9], "isotopically_pure_conductivity_W_per_m_K": 2.3, "conductivity_in_100_nm_grains_W_per_m_K": 2.0, "conductivity_by_axis_within_one_100_nm_grain_W_per_m_K": {"a": 2.0, "b": 1.8, "c": 2.5}, "frequency_below_which_heat_is_carried_in_100_nm_grains_cm-1": {"50%": 65, "90%": 233}, "percent_of_heat_by_the_lowest_three_branches_in_100_nm_grains": 64, "lattice_thermal_diffusivity_mm2_per_s": 0.77, "isochoric_heat_capacity_MJ_per_m3_K": 2.98, "heat_carriers": {"median_free_path_nm": 12, "median_speed_km_per_s": 2.8, "median_lifetime_ps": 3.6, "percent_of_heat_capacity_that_carries_half_the_heat": 0.63}, "frequency_below_which_heat_is_carried_cm-1": {"50%": 58, "90%": 203}, "percent_of_heat_by_frequency_cm-1": {"0 to 50": 40, "50 to 100": 35, "100 to 150": 10, "150 to 200": 5, "200 to 250": 3, "250 to 300": 2, "300 to 350": 2, "over 350": 4}, "percent_of_heat_by_branch": {"1": 26, "2": 24, "3": 19, "4": 4, "5": 2, "6": 2, "7 to 72": 23}, "modes_that_carry_the_most_heat": [{"branch": 3, "at": "q = (1/9, 0, 0)", "equivalent_wavevectors": 2, "frequency_cm-1": 41, "speed_km_per_s": 4.9, "lifetime_ps": 11, "percent_of_heat": 3.2}, {"branch": 3, "at": "q = (0, 0, 1/5)", "equivalent_wavevectors": 2, "frequency_cm-1": 52, "speed_km_per_s": 6.2, "lifetime_ps": 5.5, "percent_of_heat": 3.0}, {"branch": 2, "at": "q = (1/9, 1/5, 0)", "equivalent_wavevectors": 4, "frequency_cm-1": 35, "speed_km_per_s": 2.9, "lifetime_ps": 15, "percent_of_heat": 3.0}, {"branch": 3, "at": "q = (0, 1/5, 0)", "equivalent_wavevectors": 2, "frequency_cm-1": 45, "speed_km_per_s": 4.8, "lifetime_ps": 8.1, "percent_of_heat": 2.6}, {"branch": 1, "at": "q = (0, 1/5, 0)", "equivalent_wavevectors": 2, "frequency_cm-1": 25, "speed_km_per_s": 3.0, "lifetime_ps": 20, "percent_of_heat": 2.6}, {"branch": 2, "at": "q = (1/9, 0, 0)", "equivalent_wavevectors": 2, "frequency_cm-1": 26, "speed_km_per_s": 3.2, "lifetime_ps": 18, "percent_of_heat": 2.3}, {"branch": 1, "at": "q = (0, 0, 1/5)", "equivalent_wavevectors": 2, "frequency_cm-1": 27, "speed_km_per_s": 3.0, "lifetime_ps": 17, "percent_of_heat": 2.2}, {"branch": 1, "at": "q = (1/9, 0, −1/5)", "equivalent_wavevectors": 2, "frequency_cm-1": 26, "speed_km_per_s": 2.9, "lifetime_ps": 18, "percent_of_heat": 2.2}], "heat_capacity_weighted_anharmonic_linewidth_percent_of_frequency": 5.4, "cubic_forces_at_classical_thermal_displacements_percent_of_harmonic": 22, "four_phonon_percent_of_heat_carrying_phonons_scattering": 26, "tunnelling_percent_of_conductivity": 30}, "structure": {"cell": {"a": 5.04, "b": 8.133, "c": 7.991, "beta": 113.24}, "sites": [["Fe", "4e", 0.0895, 0.0398, 0.3252], ["As", "4e", 0.3491, 0.7022, 0.5744], ["O", "4e", 0.1339, 0.6256, 0.0242], ["O", "4e", 0.2353, 0.5781, 0.3923], ["O", "4e", 0.308, 0.2365, 0.3673], ["O", "4e", 0.3268, 0.6038, 0.7524]], "relaxed_in": "r²SCAN+U (U = 2.5 eV on Fe)", "starting_structure": "a measured one from the Crystallography Open Database"}, "ground_state": {"method": "r²SCAN+U", "program": "dft", "energy_above_hull_meV_per_atom": 0, "magnetic_order": "antiferromagnetic"}, "notes_on_the_results": {"notes": ["The direction of the lowest principal value lies along b.", "The conductivity would be 30% higher without four-phonon scattering, and unchanged in the relaxation-time approximation.", "Our own correction for the longest sound waves, which phono3py's mesh samples poorly, gives 12% of the conductivity.", "Tunnelling isn't calculated again for the mean values without four-phonon scattering, with one isotope of each element and in grains, but is held at 0.69 W/(m K).", "By the fitted force constants, the lowest optical mode at Γ is 84 cm⁻¹, with 60% of its kinetic energy on O (23% on O2 and 17% on O4) and 36% on As; and the lowest mode of the waves that double the cell, at q = (1/2, 1/2, 0), is 51 cm⁻¹, with 53% of its kinetic energy on O (20% on O2 and 13% on O4), 28% on As and 20% on Fe.", "At 600 K its phonons are strongly damped. Heat then also shifts their frequencies, which is left out, and can change the value by a third or more.", "A separate calculation of its harmonic spectrum, by frozen waves, found no imaginary mode at its own wavevectors.", "The remaining notes are on the crystal's structure and ground state.", "A non-collinear magnetic order, of which none was calculated, is likely to be lower."]}, "run_times": {"this_property": ["Drawing of randomly displaced supercells: 4 s on 4 vCPUs (AMD EPYC).", "r²SCAN+U single point, 74 runs (spin-polarised): from 17 s (72 atoms, 6 k-points) to 1.7 min (120 atoms, 2×2×2 k-mesh) on 16 vCPUs (AMD EPYC), summing to 48 min.", "PBEsol+U single point (24 atoms, 36 k-points, spin-polarised): 58 s on 4 vCPUs (AMD EPYC).", "PBEsol+U single point (24 atoms, 144 k-points, spin-polarised): 29 s on 16 vCPUs (AMD EPYC).", "PBEsol+U relaxation (24 atoms, 36 k-points, spin-polarised, 6 steps): 27 s on 16 vCPUs (AMD EPYC).", "PBEsol+U single point with band energies, 3 runs (24 atoms, 144 k-points, spin-polarised): from 33 s (bands at 18 k-points) to 63 s (bands at 89 k-points) on 16 vCPUs (AMD EPYC), summing to 2.2 min.", "PBEsol+U DFPT permittivity and Born charges with their ground state (24 atoms, 60 k-points, 96-point k-mesh for the field's response in a reduced basis, spin-polarised): 6.0 min on 16 vCPUs (AMD EPYC).", "phono3py and FourPhonon, phonon Boltzmann transport with three-phonon scattering and randomly sampled four-phonon processes, after a fit of force constants to given forces (24 atoms, 225 three-phonon q-points): 5.5 min on 16 vCPUs (Intel Xeon).", "Together these used 17 vCPU-hours."]}}